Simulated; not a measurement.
{"formula": "Tl2HgGe2Cl6", "space_group": "P-1", "property": "electric field gradients and quadrupole couplings", "method": {"name": "r²SCAN+rVV10", "program": "dft", "known_error": "These runs use's own PAW data, which differ from the ground state's."}, "notes": ["The gradients are for atoms at rest. Vzz is the tensor's principal value of largest size. A coupling is the size of eQVzz/h, for the isotope's tabulated quadrupole moment Q (Stone, IAEA, INDC(NDS)-0833, 2021). A site's number counts its element's sites in the structure's order.", "Spin–orbit coupling is left out, which can move the gradients at and beside Tl and Hg. In our tests it moved some heavy elements' by next to nothing, and Bi's in Bi₂Se₃ by over half.", "We haven't compared a gradient at Tl and Hg with measurement, so the known error doesn't cover it.", "The remaining notes are on the crystal's structure and ground state.", "Without spin–orbit coupling, the gap in r²SCAN+rVV10 of a halide of Tl or Pb is typically about 10% too narrow.", "With spin–orbit coupling a gap in r²SCAN+rVV10 is usually too narrow, so it needn't be nearer the real one than the gap without."], "caution": "Some of these results are doubtful; see the notes after them.", "values": {"sites": {"Tl": {"Vzz_1e21_V_per_m2": -7.2, "asymmetry": 0.88}, "Hg": {"Vzz_1e21_V_per_m2": 9.47, "asymmetry": 0.88, "Vzz_axis": "at 78° to its shortest bond (to Ge)", "isotope": "201Hg", "quadrupole_coupling_size_MHz": 88.6, "highest_NQR_line_MHz": 49.7}, "Ge": {"Vzz_1e21_V_per_m2": -8.89, "asymmetry": 0.2, "isotope": "73Ge", "quadrupole_coupling_size_MHz": 42.1, "highest_NQR_line_MHz": 7.0}, "Cl1": {"Vzz_1e21_V_per_m2": 12.3, "asymmetry": 0.29, "isotope": "35Cl", "quadrupole_coupling_size_MHz": 24.3, "highest_NQR_line_MHz": 12.3}, "Cl2": {"Vzz_1e21_V_per_m2": 12.9, "asymmetry": 0.21, "isotope": "35Cl", "quadrupole_coupling_size_MHz": 25.4, "highest_NQR_line_MHz": 12.8}, "Cl3": {"Vzz_1e21_V_per_m2": 13.0, "asymmetry": 0.26, "isotope": "35Cl", "quadrupole_coupling_size_MHz": 25.7, "highest_NQR_line_MHz": 13.0}}}, "structure": {"cell": {"a": 6.25, "b": 7.346, "c": 7.303, "alpha": 75.96, "beta": 79.38, "gamma": 83.63}, "sites": [["Tl", "2i", 0.0754, 0.7524, 0.6625], ["Hg", "1a", 0, 0, 0], ["Ge", "2i", 0.389, 0.7273, 0.1077], ["Cl", "2i", 0.2413, 0.3979, 0.9164], ["Cl", "2i", 0.2747, 0.4932, 0.3801], ["Cl", "2i", 0.4322, 0.9459, 0.2822]], "relaxed_in": "r²SCAN+rVV10", "starting_structure": "a calculated one from the Alexandria database"}, "ground_state": {"method": "r²SCAN+rVV10", "program": "dft", "energy_above_hull_meV_per_atom": 70, "magnetic_order": "none"}, "notes_on_the_results": {"notes": ["Where the asymmetry is near 1, Vzz's sign and axis say little.", "The remaining notes are on the crystal's structure and ground state.", "The crystal's relaxation moved far from the starting structure."]}, "run_times": {"this_property": ["r²SCAN+rVV10 single point with electric field gradients (11 atoms, 140 k-points): 47 s on 4 vCPUs (Intel Xeon)."]}}